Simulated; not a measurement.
{"formula": "Ba2ZnSbP", "space_group": "P2_1/m", "property": "Seebeck coefficient against doping and temperature", "of": {"carriers": "holes"}, "method": {"name": "Boltzmann equation at a constant relaxation time, on HSE06's bands with spin–orbit coupling, as our own script fitted them to its levels and r²SCAN's", "program": "The DFT code and BoltzTraP2 26.3.1", "known_error": "In our tests on 16 doped crystals with gaps under 1 eV in r²SCAN, it missed 66 measured coefficients by 20 μV/K in the median, and nine in ten by under 70. Our checks add no k-points between the lines that a note describes, so a value can occasionally be off by several times what they show, above all where many bands cross near an edge, as in a supercell."}, "notes": ["Each mass is that of one parabolic band with as many holes and the same conductivity or Seebeck coefficient. Those are of the holes alone, and count the undoped crystal's own among them. The Seebeck mass is null where no such band was found.", "While one sign of carrier conducts, the coefficient depends on how the relaxation time changes with energy, and not on its length. The second set of values has scattering in proportion to the density of states, which in doped crystals missed measurements by more, nearly always falling short, and sometimes had the wrong sign.", "The highest power factor is sought among the dopings of 10¹⁷ to 10²¹ per cm³ that give the coefficient the carriers' own sign, and leave the Fermi level within 0.5 eV of the gap.", "Doping only moves the Fermi level in the static crystal's bands, which is crude at 10²¹ per cm³. Phonon drag and polarons are left out, and whether the crystal can be so doped or so heated isn't calculated.", "The remaining notes are on the crystal's structure and ground state.", "Without spin–orbit coupling, a narrow gap in r²SCAN+rVV10 of a compound of Sb, Te, Hg or Tl can be too wide as well as too narrow."], "caution": "Some of these results are doubtful; see the notes after them.", "values": {"net_doping_per_cm3": [1e+18, 1e+19, 1e+20, 1e+21], "seebeck_coefficient_microvolt_per_K": {"300 K": [380, 195, 71, null], "600 K": [484, 291, 125, 4], "900 K": [475, 345, 163, 24]}, "seebeck_coefficient_with_scattering_by_density_of_states_microvolt_per_K": {"300 K": [319, 138, 25, null], "600 K": [413, 221, 66, -50], "900 K": [456, 276, 102, -40]}, "seebeck_coefficient_by_axis_microvolt_per_K": {"best conducting": {"300 K": [381, 196, 72, null], "600 K": [486, 292, 126, 1], "900 K": [499, 347, 164, 19]}, "second": {"300 K": [382, 198, 72, null], "600 K": [487, 294, 126, -6], "900 K": [455, 346, 164, 23]}, "third": {"300 K": [363, 176, 39, null], "600 K": [448, 253, 80, 122], "900 K": [164, 303, 132, 146]}}, "conductivity_over_relaxation_time_1e18_per_ohm_m_s": {"300 K": [0.11, 1.0, 8.7, null], "600 K": [0.094, 0.92, 8.0, 30], "900 K": [0.092, 0.79, 7.0, 28]}, "conductivity_over_relaxation_time_by_axis_1e18_per_ohm_m_s": {"best conducting": {"300 K": [0.25, 2.5, 21, null], "600 K": [0.22, 2.2, 19, 74], "900 K": [0.21, 1.9, 17, 68]}, "second": {"300 K": [0.052, 0.51, 4.3, null], "600 K": [0.046, 0.45, 4.0, 14], "900 K": [0.046, 0.39, 3.5, 14]}, "third": {"300 K": [0.019, 0.17, 1.0, null], "600 K": [0.013, 0.13, 0.82, 3.0], "900 K": [0.014, 0.091, 0.66, 3.1]}}, "undoped_seebeck_coefficient_microvolt_per_K": {"600 K": 294, "900 K": 188}, "undoped_seebeck_coefficient_with_scattering_by_density_of_states_microvolt_per_K": {"600 K": 732, "900 K": 490}, "undoped_seebeck_coefficient_by_axis_microvolt_per_K": {"best conducting": {"600 K": 510, "900 K": 329}, "second": {"600 K": -49, "900 K": -28}, "third": {"600 K": -356, "900 K": -311}}, "undoped_conductivity_over_relaxation_time_1e18_per_ohm_m_s": {"600 K": 0.0011, "900 K": 0.039}, "undoped_conductivity_over_relaxation_time_by_axis_1e18_per_ohm_m_s": {"best conducting": {"600 K": 0.0023, "900 K": 0.082}, "second": {"600 K": 0.00066, "900 K": 0.023}, "third": {"600 K": 0.00042, "900 K": 0.013}}, "undoped_carriers_of_each_sign_per_cm3": {"600 K": 8400000000000000.0, "900 K": 3.4e+17}, "fermi_level_below_the_valence_band_top_eV": {"300 K": [-0.05, 0.02, 0.16, null], "600 K": [-0.16, -0.03, 0.14, 0.49], "900 K": [-0.29, -0.12, 0.1, 0.45]}, "conductivity_mass_in_electron_masses": {"300 K": [0.26, 0.27, 0.32, null], "600 K": [0.3, 0.31, 0.35, 0.93], "900 K": [0.35, 0.36, 0.4, 0.99]}, "seebeck_mass_in_electron_masses": {"300 K": [0.41, 0.43, 0.52, null], "600 K": [0.47, 0.47, 0.51, null], "900 K": [0.49, 0.49, 0.5, 0.27]}, "highest_power_factor_over_relaxation_time_1e10_W_per_m_K2_s": {"300 K": 4.6, "600 K": 13, "900 K": 19}, "doping_at_that_power_factor_per_cm3": {"300 K": 4e+19, "600 K": 7e+19, "900 K": 1e+20}, "seebeck_coefficient_at_that_power_factor_microvolt_per_K": {"300 K": 113, "600 K": 144, "900 K": 166}, "gap_of_these_bands_eV": 0.92}, "structure": {"cell": {"a": 7.73, "b": 4.583, "c": 9.902, "beta": 106.8}, "sites": [["Ba", "2e", 0.1944, 0.25, 0.396], ["Ba", "2e", 0.2333, 0.25, 0.9665], ["Zn", "2e", 0.5196, 0.25, 0.7391], ["Sb", "2e", 0.6732, 0.25, 0.3034], ["P", "2e", 0.8245, 0.25, 0.8259]], "relaxed_in": "r²SCAN+rVV10", "starting_structure": "a calculated one from the Alexandria database"}, "ground_state": {"method": "r²SCAN+rVV10", "program": "dft", "energy_above_hull_meV_per_atom": 8, "magnetic_order": "none"}, "notes_on_the_results": {"notes": ["The bands are r²SCAN's, corrected by a fit to HSE06's own levels at 40 k-points. Near the edges the fit misses a point that is left out of it by about 3 meV, on average.", "The bands have a gap of 0.92 eV, against a gap of 0.64 eV in r²SCAN with spin–orbit coupling. HSE06 was made self-consistent on a thin k-mesh, which can widen a narrow gap by about 0.05 eV.", "Within 0.3 eV of their top, the valence bands have maxima at Γ (one valley).", "The sums count the calculated bands' states within 1.2 eV of the band edges, with BoltzTraP2's limit on the Fermi function's argument (fd._FD_XMAX) set to 60. For the second set, our script finds the mean squared velocity at each energy in bins of 0.005 meV, on up to eight randomly shifted k-meshes.", "BoltzTraP2 interpolated the bands from 842 k-points that symmetry leaves distinct, and misses further points near the edges by about 1 meV. The crystal's lattice planes lie up to 9.5 Å apart, so each k-point near a band edge was put on a line of 12 across the zone, at right angles to those planes. As a check, the sums were repeated with lines of half as many, and with a Fourier series that is smoother from one line to the next, each time with other random shifts. That changes the given tables of Seebeck coefficients and conductivities by 2% or less, with a coefficient's size taken as at least 86 μV/K and at most 500.", "The undoped crystal's own electrons and holes change the coefficient by 10 μV/K or more up to 10¹⁸ per cm³ at 900 K, and the second set's often at heavier doping and lower temperature too. Those values hang on the gap, and on giving electrons and holes the same relaxation time.", "The undoped values hang on the gap, and the coefficient above all on the assumption that electrons and holes have the same relaxation time. At 600 K they hold only for a perfect crystal, since a real one's defects can outnumber so few carriers. At 300 K so few carriers cross the gap that they aren't given.", "A null Seebeck coefficient at one doping is where the Fermi level would lie over 0.5 eV beyond the gap, which wasn't calculated.", "The values without an axis are for grains of all orientations side by side. In so low a symmetry the axes are the conductivity's principal ones, which are found anew at each doping and temperature. It can conduct under 5% as well along the third as it does at best, so the coefficient there is of little use, and a few carriers of the other sign can set it."]}, "run_times": {"this_property": ["r²SCAN single point, 2 runs (10 atoms): 10 s (32 k-points) and 22 s (120 k-points) on 4 vCPUs (AMD EPYC).", "r²SCAN single point with band energies (10 atoms, 72 k-points, bands at 119 k-points): 21 s on 16 vCPUs (AMD EPYC).", "r²SCAN single point with band energies, 2 runs (10 atoms, 72 k-points): 18 s (bands at 20 k-points) and 21 s (bands at 15 k-points) on 4 vCPUs (AMD EPYC).", "r²SCAN+SOC single point with band energies, 8 runs (10 atoms, 60 k-points): from 12 s (bands at 6 k-points) to 1.7 min (bands at 94 k-points) on 16 vCPUs, summing to 4.5 min.", "Gaussian-process model of a hybrid's correction to the bands, 3 runs: 1 to 2 s each on 4 vCPUs (AMD EPYC), summing to 5 s.", "HSE06+SOC single point with band energies, 2 runs (10 atoms, 12 k-points, light settings): 76 s (bands at 19 k-points) and 2.6 min (bands at 15 k-points) on 16 vCPUs.", "r²SCAN+SOC single point with band energies, 4 runs (10 atoms, 60 k-points): from 51 s (bands at 130 k-points) to 3.0 min (bands at 131 k-points) on 16 vCPUs (Intel Xeon), summing to 6.5 min.", "BoltzTraP2, band interpolation and Boltzmann transport, 3 runs (10 atoms, 9 bands): from 19 s to 47 s (both of those: 842 irreducible k-points) on 4 vCPUs, summing to 96 s.", "BoltzTraP2, band interpolation and search for valleys (10 atoms, 9 bands, 326 irreducible k-points): 14 s on 4 vCPUs (Intel Xeon).", "Together these used 4.3 vCPU-hours."]}}